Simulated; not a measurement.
{"formula": "RuCu4Zn5", "space_group": "Pmmm", "property": "electric field gradients and quadrupole couplings", "method": {"name": "r²SCAN", "program": "dft", "known_error": "In our tests on 74 crystals, none a known magnet or with a U, 83 quadrupole couplings lay typically 10% from the measured ones, but small ones can be far off, and in four salts with nearly degenerate d orbitals Fe's Mössbauer splittings were mostly 1.6 to 3 times too large."}, "notes": ["The gradients are for atoms at rest. Vzz is the tensor's principal value of largest size. A coupling is the size of eQVzz/h, for the isotope's tabulated quadrupole moment Q (Stone, IAEA, INDC(NDS)-0833, 2021). A site's number counts its element's sites in the structure's order.", "The gradients are those of the magnetic state, whose order, uneven filling of the orbitals or slight distortion can give a site a gradient or an asymmetry that the structure's symmetry forbids. Where it makes a site's atoms differ, the largest is given. An NQR line leaves out the hyperfine field of that order, which would split it.", "The remaining notes are on the crystal's structure and ground state.", "r²SCAN can give a metal moments that are too large, or that the real one lacks, and can choose the wrong order."], "caution": "Some of these results are doubtful; see the notes after them.", "structure": {"cell": {"a": 2.817, "b": 3.154, "c": 14.233}, "sites": [["Ru", "1a", 0, 0, 0], ["Cu", "2q", 0, 0, 0.2042], ["Cu", "2q", 0, 0, 0.401], ["Zn", "1h", 0.5, 0.5, 0.5], ["Zn", "2t", 0.5, 0.5, 0.106], ["Zn", "2t", 0.5, 0.5, 0.3035]], "relaxed_in": "r²SCAN", "starting_structure": "a calculated one from the Alexandria database"}, "values": {"sites": {"Ru": {"Vzz_1e21_V_per_m2": -1.95, "asymmetry": 0.55, "isotope": "101Ru", "quadrupole_coupling_size_MHz": 21.7, "highest_NQR_line_MHz": 6.18}, "Cu1": {"Vzz_1e21_V_per_m2": -1.87, "asymmetry": 0.66, "Vzz_axis": "along c (towards a neighbouring Cu)", "isotope": "63Cu", "quadrupole_coupling_size_MHz": 9.94, "highest_NQR_line_MHz": 5.32}, "Cu2": {"Vzz_1e21_V_per_m2": 1.1, "asymmetry": 0.21, "Vzz_axis": "along b", "isotope": "63Cu", "quadrupole_coupling_size_MHz": 5.85, "highest_NQR_line_MHz": 2.95}, "Zn1": {"Vzz_1e21_V_per_m2": -0.66, "asymmetry": 0.5, "isotope": "67Zn", "quadrupole_coupling_size_MHz": 1.93, "highest_NQR_line_MHz": 0.555}, "Zn2": {"Vzz_1e21_V_per_m2": -0.81, "asymmetry": 0.41, "isotope": "67Zn", "quadrupole_coupling_size_MHz": 2.4, "highest_NQR_line_MHz": 0.699}, "Zn3": {"Vzz_1e21_V_per_m2": null}}}, "ground_state": {"method": "r²SCAN", "program": "dft", "energy_above_hull_meV_per_atom": 44, "magnetic_order": "antiferromagnetic"}, "notes_on_the_results": {"notes": ["In 10²¹ V/m², Vzz comes out as +0.19 (asymmetry 0.49) at Zn3. That isn't given as a value, since it changes much with the k-points.", "At Cu2, a coarser mesh of k-points changes the gradient by 11%.", "By Löwdin's projections, Cu1's d orbitals hold 9.82 electrons, and dxy + dx²−y² − (dxz + dyz)/2 − dz² is 0.00, with z along the axis of Vzz; Cu2's d orbitals hold 9.82 electrons, and dxy + dx²−y² − (dxz + dyz)/2 − dz² is 0.00, with z along the axis of Vzz. These counts move charge from anions to cations, so they compare only between sites with like neighbours, and to about 0.03 electron. A positive imbalance makes Vzz more positive, but uneven p orbitals, which aren't counted, often outweigh it.", "At Ru, Zn1 and Zn2, a coarser mesh of k-points may change the gradient by up to a quarter, or by 0.04 × 10²¹ V/m² where it is small.", "The remaining notes are on the crystal's structure and ground state.", "The crystal's relaxation began in space group P4/mmm with 10 atoms in the primitive cell, and didn't keep that symmetry.", "Against the structure on which the magnetic orders were first compared, the lowest one's relaxation strains the crystal by up to 6.0%.", "The ground state leaves out spin–orbit coupling, which is strong on Ru, and can change or remove the moments, and with them the order and any gap."]}, "run_times": {"this_property": ["r²SCAN single point with electric field gradients, 2 runs (20 atoms, spin-polarised): 32 s (360 k-points) and 64 s (760 k-points) on 16 vCPUs (AMD EPYC).", "r²SCAN single point (20 atoms, 392 k-points, spin-polarised): 78 s on 16 vCPUs (AMD EPYC).", "Together these used 46 vCPU-minutes."]}}